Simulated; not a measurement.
{"formula": "Fe4AlSi3", "space_group": "P4/mmm", "property": "surface energy and work function", "of": {"face": "(0 0 1)", "termination": "half a plane of AlSi, with 2 Fe at 1.42 Å beneath it as cut"}, "method": {"name": "r²SCAN on a slab", "program": "dft", "known_error": "In our r²SCAN tests, work functions were 0.2 eV too low on average and up to 0.7 (37 faces of 16 crystals), and five elements' mean surface energies within 21% of measurement; compounds' are untested."}, "notes": ["The slab has no spin, so any moment that Fe would take up at the face is left out.", "The surface stress is rough: in our test on one face of a metal, it went from 0.8 to 1.9 N/m with the mesh and the thickness.", "The cut leaves half of one plane on each side, and a face that ends in a whole plane can have very different values.", "The cut breaks 26.5 Fe–Al (2.40 Å), 26.5 Fe–Si (2.40 Å), 19.9 Al–Si (2.75 Å) and 13.3 Fe–Fe (2.84 Å) bonds per nm², for the two new faces together.", "The slab is bare and stoichiometric. A learned potential (PET-OMat) chose its cut and starting positions, from which r²SCAN relaxed it. A reconstruction may have been missed, and no other thickness was tried.", "The remaining notes are on the crystal's structure and ground state.", "r²SCAN puts the magnetic metals Cr, Fe and Co too low in energy beside many of their compounds, so one that has been made can seem unstable, most of all where that element is among its competing phases."], "structure": {"cell": {"a": 3.883, "c": 5.505}, "sites": [["Fe", "4i", 0, 0.5, 0.2576], ["Al", "1a", 0, 0, 0], ["Si", "1b", 0, 0, 0.5], ["Si", "1c", 0.5, 0.5, 0], ["Si", "1d", 0.5, 0.5, 0.5]], "relaxed_in": "r²SCAN", "starting_structure": "a calculated one from the Alexandria database", "slab": {"atoms": 48, "thickness_A": 16.5, "surface_cell": {"a": 5.49, "b": 5.49, "gamma": 90.0}}}, "values": {"surface_energy_J_per_m2": 3.13, "work_function_eV": 4.35, "tensile_surface_stress_averaged_over_directions_N_per_m": 2.1, "outer_atoms_move_out_from_slab_middle_A": {"Al": -0.07, "Si": -0.24}}, "ground_state": {"method": "r²SCAN", "program": "dft", "energy_above_hull_meV_per_atom": 1, "magnetic_order": "none"}, "notes_on_the_results": {"notes": ["Another cut of this face gives 3.46 J/m², as the mean of its two sides."]}, "run_times": {"this_property": ["The learned potential PET-OMat, first guess at the structure, which DFT may not use (8 atoms): 10 s on 4 vCPUs (AMD EPYC).", "The learned potential PET-OMat, screening and relaxations of candidate slabs, 4 runs (at most 112 atoms): from 25 s (1 face) to 3.0 min (13 faces) on 16 vCPUs (AMD EPYC), summing to 5.4 min.", "r²SCAN relaxation in a fixed cell, 5 runs (cell with vacuum): from 29 s (24 atoms, 70 k-points, 5 steps) to 76 s (32 atoms, 60 k-points, 7 steps) on 16 vCPUs, summing to 4.1 min.", "r²SCAN single point, 6 runs: from 11 s (16 atoms, 1,200 k-points) to 65 s (32 atoms, 126 k-points, cell with vacuum) on 16 vCPUs (AMD EPYC), summing to 4.1 min.", "r²SCAN single point, 3 runs (8 atoms): from 18 s (2,352 k-points) to 53 s (2,646 k-points) on 4 vCPUs (AMD EPYC), summing to 1.7 min.", "Together these used 3.7 vCPU-hours.", "These runs were for 5 cuts of its faces together."]}}